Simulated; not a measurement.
{"formula": "CsPO2S", "space_group": "P-1", "property": "band gap under pressure", "method": {"name": "r²SCAN+rVV10, from cells of slightly less and more volume with the shape and atoms relaxed, at 0 K", "program": "dft", "known_error": "In our tests of r²SCAN on nine mostly stiff crystals without moments, the gap's dE/d ln V was on average 1.0 eV from the measured one and its dE/dP 7 meV per GPa, though a soft crystal's error per GPa can be many times that."}, "notes": ["The remaining notes are on the crystal's structure and ground state.", "The gap in r²SCAN+rVV10 is typically 20 to 30% too narrow, by our tests."], "structure": {"cell": {"a": 7.616, "b": 7.843, "c": 8.548, "alpha": 83.96, "beta": 65.77, "gamma": 76.32}, "sites": [["Cs", "2i", 0.1475, 0.168, 0.129], ["Cs", "2i", 0.3387, 0.6368, 0.3411], ["P", "2i", 0.2129, 0.197, 0.5832], ["P", "2i", 0.4232, 0.9065, 0.7322], ["O", "2i", 0.0845, 0.1873, 0.4945], ["O", "2i", 0.2425, 0.0073, 0.6792], ["O", "2i", 0.4369, 0.2001, 0.4456], ["O", "2i", 0.4799, 0.965, 0.2368], ["S", "2i", 0.1388, 0.3915, 0.7403], ["S", "2i", 0.3218, 0.7359, 0.9126]], "relaxed_in": "r²SCAN+rVV10", "starting_structure": "a calculated one from the Materials Project"}, "values": {"gap_slope_with_pressure_meV_per_GPa": 117, "gap_slope_with_log_volume_eV": -2.16, "least_direct_gap_slope_with_log_volume_eV": -2.16, "hydrostatic_bulk_modulus_GPa": 18.5}, "ground_state": {"method": "r²SCAN+rVV10", "program": "dft", "energy_above_hull_meV_per_atom": 15, "band_gap_eV": 4.77, "magnetic_order": "none"}, "notes_on_the_results": {"notes": ["With 2% less and more volume (steps of 0.02 in ln V), and the shape and atoms relaxed, the pressure changes by +0.39 and −0.35 GPa, which is a bulk modulus of 18.5 GPa. Each 1% of volume changes a by 0.34%, b by 0.47% and c by 0.26%, and the angles too.", "The r²SCAN+rVV10 gap changes by +43 meV when squeezed and by −44 meV when stretched, so dE/d ln V is −2.16 eV and dE/dP is 116.7 meV per GPa.", "The gap stays direct, so the least direct gap has nearly the same slope."]}, "run_times": {"this_property": ["r²SCAN+rVV10 relaxation in a fixed cell, 9 runs (20 atoms, 120 k-points): from 30 s (4 steps) to 73 s (8 steps) on 16 vCPUs (AMD EPYC), summing to 8.2 min.", "r²SCAN+rVV10 single point with band energies, 3 runs (20 atoms, 3×3×3 k-mesh, bands at 48 k-points): 13 to 15 s each on 16 vCPUs (AMD EPYC), summing to 42 s.", "Together these used 2.4 vCPU-hours."]}}